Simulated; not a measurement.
{"formula": "Ni6GaSb", "space_group": "P4/mmm", "property": "magnetic moments under pressure", "method": {"name": "r²SCAN, from cells of slightly less and more volume with the shape and atoms relaxed, at 0 K", "program": "dft", "known_error": "In our tests of r²SCAN on three strongly magnetic metals, the net moment's fall with pressure was within 12% of the measured one in two of them, but three times too small in YFe₂, and in 29 crystals whose d ln m/d ln V was 1 or more, another meta-GGA found no magnetic order in half, and typically differed by a factor of two in the rest."}, "notes": ["The values leave out spin–orbit coupling."], "caution": "The crystal's structure or ground state is in some doubt; see the notes after the results.", "values": {"log_moment_slope_with_log_volume": 4.72, "hydrostatic_bulk_modulus_GPa": 196}, "structure": {"cell": {"a": 3.623, "c": 7.188}, "sites": [["Ni", "1a", 0, 0, 0], ["Ni", "1b", 0, 0, 0.5], ["Ni", "4i", 0, 0.5, 0.2397], ["Ga", "1c", 0.5, 0.5, 0], ["Sb", "1d", 0.5, 0.5, 0.5]], "relaxed_in": "r²SCAN", "starting_structure": "a calculated one from the Alexandria database"}, "ground_state": {"method": "r²SCAN", "program": "dft", "energy_above_hull_meV_per_atom": 6, "magnetic_order": "antiferromagnetic", "kind_of_order_is_decided_in_this_method": false}, "notes_on_the_results": {"notes": ["With 2% less and more volume (steps of 0.02 in ln V), and the shape and atoms relaxed, in the same magnetic order, the pressure changes by +4.11 and −3.72 GPa, which is a bulk modulus of 196 GPa. Each 1% of volume changes a by 0.33% and c by 0.35%.", "The integral of the spin density's size, which is 0.12 μB per atom, changes by −9.16% when squeezed and by +9.72% when stretched, so d ln m/d ln V is 4.72.", "The remaining notes are on the crystal's structure and ground state.", "The magnetic order is undecided, since the lowest states are too close to rank with confidence. DFT often gives a metal weak moments that the real one lacks, so this one's may not be real."]}, "run_times": {"this_property": ["r²SCAN relaxation in a fixed cell, 7 runs (16 atoms, 484 k-points, spin-polarised): from 22 s (1 step) to 45 s (3 steps) on 16 vCPUs (AMD EPYC), summing to 3.6 min."]}}